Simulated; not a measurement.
{"material": "amorphous SiO₂/largely crystalline HfO₂ with an oxide layer of 75% Zr and 25% Ca", "family": "dipole layers between amorphous silica and largely crystalline hafnia", "design": {"dopant": "Zr", "codopant": "Ca", "share": 25}, "added_cations_1e14_per_cm2": {"Ca": 1.81, "Zr": 5.44}, "method": "Learned potentials made this structure. NEP89 quenched the two films, and PET-MAD relaxed them, and then, with every mass set to 25 u, melted the middle of the stack at 5000 K, held it at 3200 K for 4.5 ps, cooled it to 1400 K in 9 ps and then to 100 K, and relaxed it. r²SCAN at 500 eV (PAW, Γ point, dipole correction) then relaxed it for up to 12 steps, towards 0.12 eV/Å. Atoms tagged 0 stayed where the potentials put them, and those tagged 2 moved as one body. The undoped stacks' and crystalline oxides' values were calculated beforehand in the DFT code, with the same PAW files. A threshold shift is the vacuum step of a blank, which is the same stack with a layer of HfO₂, less this stack's.", "check_against_measurements": "This method missed its check: for six elements, differences between mean shifts were 0.32 V off, where 0.25 was allowed and predicting no change gives 0.44. That supports a large change's direction, and not its size. The other quantities are unchecked. No measured shift was compared for Ca. No measured shift was compared for Zr.", "limits": "There is no silicon channel, gate metal or fixed charge, and the layer was put at the interface by hand. The potentials have no explicit long-range electrostatics. PET-MAD's energies favour large dipoles more than r²SCAN's do, so it probably exaggerates differences between layers. The slab's free faces can set its gap. The melt's height is fixed by an assumed volume for each oxide, which the added thickness mostly repeats.", "note": "This is one small glass. Its step scatters from glass to glass by 0.6 to 1.2 V, depending on the layer, so only the mean of many is a prediction. A state's shares are as the DFT code divides it among the atoms, and another division would give other shares.", "zero_of_the_shifts": "The blank only adds HfO₂ to HfO₂, which should shift nothing, yet its vacuum step lies 0.26 ± 0.05 V from that of the stack with no layer, for an unknown cause. So the zero of these shifts is unsure by about that much, and those from the blank were mostly more negative than the measured ones.", "threshold_shift_of_all_cells_V": {"mean": -0.308, "standard_error": 0.065, "cells": 126, "mean_from_the_stack_with_no_layer": -0.053}, "r2SCAN": {"vacuum_step_hafnia_less_silica_eV": -1.155, "slab_gap_eV": 4.178, "highest_filled_state_shares": {"O": 0.95, "Si": 0.0, "Hf": 0.05, "Zr": 0.0, "Ca": 0.0}, "lowest_empty_state_shares": {"O": 0.37, "Si": 0.01, "Hf": 0.13, "Zr": 0.46, "Ca": 0.04}, "threshold_shift_V": 0.381, "largest_force_left_eV_per_angstrom": 0.113, "dopants": {"Ca": {"effective_coordination_number": 4.25, "oxygen_bond_angstrom": 2.375, "share_of_its_oxygens_on_Si": 0.33, "share_of_its_oxygens_on_Hf": 0.44}, "Zr": {"effective_coordination_number": 5.45, "oxygen_bond_angstrom": 2.084, "share_of_its_oxygens_on_Si": 0.48, "share_of_its_oxygens_on_Hf": 0.48}}, "Si_O_Si_bridges": 40, "oxygens_on_one_Si": 16, "O_O_bonds": 0}, "structure_from_the_learned_potentials": {"cell_angstrom": [10.5, 10.5, 29.0], "elements": "O O O O O O Si O O O O Si O Si O O O O O O Si Si O O O Si O O Si Si O O Si O O O Si Si O O O Si O Si O Si O O O O O Si Si Si O O Si Si O Si O Si O Si O O O Si O O O Si O O O Hf O O O Hf Hf Hf O O O Hf Hf O O O O O O O O O O O Hf O O Hf O Hf O Hf O O Hf Hf O O Hf O O Hf Hf Hf O O O O O Hf Hf Hf O O O O O O Hf O O O Hf Hf O O Hf Hf O O Zr O O Zr O Zr O O O O O O O Ca Zr Ca O O O O Zr Zr", "tags": "1000110101101101010001000110101111010011010010111001100011011011001000101211222212112122121222211111122121122121211221122221211112122112111222121111111111111111111111", "positions_angstrom": [[1.978, 4.473, 18.766], [0.661, 9.747, 8.159], [6.392, 0.08, 5.894], [7.056, 6.276, 7.784], [8.208, 1.02, 12.073], [6.585, 4.63, 9.768], [3.548, 4.322, 8.406], [3.388, 0.303, 11.678], [1.014, 5.761, 5.536], [2.052, 8.946, 10.312], [8.481, 5.897, 14.547], [2.032, 4.522, 5.835], [2.545, 5.095, 12.314], [6.328, 9.688, 9.869], [0.21, 8.219, 6.041], [8.539, 2.18, 9.507], [8.786, 9.761, 6.884], [3.624, 5.073, 9.865], [6.623, 9.384, 8.308], [3.448, 2.837, 9.053], [7.683, 5.137, 8.715], [7.3, 9.044, 15.172], [4.848, 4.446, 7.436], [6.923, 8.059, 5.959], [3.56, 4.6, 5.183], [10.215, 6.527, 9.498], [5.205, 5.005, 11.971], [0.083, 6.417, 7.947], [0.574, 9.375, 9.741], [8.781, 2.547, 7.908], [7.459, 9.05, 10.799], [3.743, 2.897, 11.718], [3.371, 9.898, 10.343], [0.935, 0.093, 16.051], [0.452, 0.403, 5.781], [10.26, 2.166, 17.735], [10.4, 6.648, 6.337], [6.131, 1.59, 6.461], [10.084, 8.079, 9.902], [1.626, 7.471, 12.606], [1.228, 3.154, 5.386], [0.582, 5.354, 18.782], [7.602, 1.926, 7.021], [0.953, 1.858, 6.347], [0.877, 5.916, 10.441], [5.069, 4.354, 5.83], [8.809, 5.789, 9.707], [4.815, 9.168, 10.215], [6.914, 2.973, 11.615], [2.431, 1.623, 6.956], [10.278, 2.245, 7.401], [3.709, 1.562, 12.677], [7.561, 1.739, 10.749], [3.51, 1.493, 8.149], [5.62, 2.829, 5.51], [5.017, 1.381, 7.615], [8.975, 6.081, 13.02], [6.653, 4.554, 11.393], [8.871, 6.285, 5.851], [3.752, 4.477, 11.406], [10.299, 10.402, 10.683], [7.275, 6.494, 6.192], [7.784, 5.374, 12.165], [1.232, 6.024, 12.019], [2.263, 4.556, 7.447], [8.531, 4.134, 7.776], [6.383, 0.817, 10.127], [10.399, 9.663, 6.713], [6.222, 5.468, 5.437], [3.064, 0.186, 8.958], [8.666, 8.512, 15.826], [7.186, 9.444, 6.773], [0.226, 10.098, 13.44], [4.004, 10.242, 23.805], [5.858, 6.694, 18.147], [9.077, 8.47, 19.653], [9.24, 2.596, 21.803], [7.5, 7.802, 23.759], [7.506, 10.245, 23.807], [5.751, 3.844, 23.387], [5.869, 2.766, 19.608], [7.503, 1.185, 22.282], [8.321, 4.933, 16.827], [7.489, 1.348, 20.12], [4.002, 2.55, 23.754], [0.643, 0.302, 18.056], [4.006, 6.43, 22.281], [9.253, 0.066, 21.993], [0.366, 3.267, 15.31], [4.001, 4.993, 23.813], [3.051, 7.128, 17.963], [2.246, 2.59, 21.802], [0.506, 4.989, 23.817], [9.248, 7.844, 21.802], [5.755, 0.067, 21.99], [4.137, 5.676, 16.195], [6.904, 10.489, 15.923], [9.774, 4.492, 19.205], [2.372, 2.711, 19.738], [7.445, 6.803, 20.219], [0.506, 1.61, 20.097], [5.756, 9.095, 23.379], [5.749, 2.593, 21.799], [7.573, 5.423, 18.69], [7.501, 4.994, 23.817], [9.138, 2.528, 19.524], [5.883, 4.255, 18.089], [0.496, 2.547, 23.758], [9.25, 3.844, 23.392], [5.652, 8.027, 19.677], [5.755, 5.314, 21.997], [2.311, 9.523, 18.088], [7.503, 6.433, 22.287], [9.172, 10.158, 18.271], [0.756, 6.528, 19.929], [2.257, 9.092, 23.38], [0.507, 6.427, 22.284], [7.193, 0.249, 17.967], [3.968, 1.392, 20.218], [2.262, 7.839, 21.795], [7.496, 2.551, 23.76], [4.01, 7.8, 23.753], [9.255, 5.317, 22.005], [2.265, 8.089, 19.606], [4.003, 1.181, 22.28], [0.647, 1.311, 14.568], [0.602, 7.081, 15.13], [7.207, 9.313, 19.526], [0.483, 9.169, 19.691], [0.512, 7.798, 23.751], [5.484, 1.355, 18.163], [2.255, 5.312, 21.994], [9.254, 9.096, 23.385], [5.227, 9.238, 17.78], [7.181, 3.035, 15.036], [0.504, 10.239, 23.81], [9.007, 2.967, 16.189], [3.91, 0.132, 18.605], [3.972, 9.198, 20.062], [2.251, 0.064, 21.991], [0.502, 1.179, 22.284], [2.252, 3.843, 23.387], [0.516, 5.791, 17.238], [5.756, 7.842, 21.795], [4.13, 5.37, 18.431], [8.918, 7.122, 18.213], [9.206, 7.62, 12.653], [7.107, 1.311, 13.992], [10.457, 5.366, 12.824], [9.423, 6.716, 16.21], [9.099, 1.428, 14.843], [6.151, 7.885, 15.356], [7.88, 2.19, 17.798], [3.17, 8.593, 15.095], [2.466, 1.655, 13.724], [7.528, 9.67, 13.686], [4.056, 6.581, 20.16], [6.371, 5.085, 15.453], [1.378, 8.605, 14.203], [1.787, 5.061, 15.444], [5.169, 1.374, 13.401], [4.112, 3.827, 19.814], [2.449, 1.545, 18.146], [7.527, 3.905, 19.989], [8.994, 9.5, 12.002], [4.362, 7.794, 16.402]]}, "structure_after_r2SCAN": {"cell_angstrom": [10.5, 10.5, 29.0], "elements": "O O O O O O Si O O O O Si O Si O O O O O O Si Si O O O Si O O Si Si O O Si O O O Si Si O O O Si O Si O Si O O O O O Si Si Si O O Si Si O Si O Si O Si O O O Si O O O Si O O O Hf O O O Hf Hf Hf O O O Hf Hf O O O O O O O O O O O Hf O O Hf O Hf O Hf O O Hf Hf O O Hf O O Hf Hf Hf O O O O O Hf Hf Hf O O O O O O Hf O O O Hf Hf O O Hf Hf O O Zr O O Zr O Zr O O O O O O O Ca Zr Ca O O O O Zr Zr", "tags": "1000110101101101010001000110101111010011010010111001100011011011001000101211222212112122121222211111122121122121211221122221211112122112111222121111111111111111111111", "positions_angstrom": [[1.9, 4.203, 18.577], [0.661, 9.747, 8.159], [6.392, 0.08, 5.894], [7.056, 6.276, 7.784], [8.192, 0.908, 12.013], [6.561, 4.578, 9.717], [3.548, 4.322, 8.406], [3.323, 0.207, 11.652], [1.014, 5.761, 5.536], [2.052, 8.87, 10.247], [8.418, 5.692, 14.429], [2.032, 4.522, 5.835], [2.492, 4.984, 12.297], [6.301, 9.633, 9.86], [0.21, 8.219, 6.041], [8.53, 2.137, 9.491], [8.786, 9.761, 6.884], [3.603, 5.061, 9.87], [6.623, 9.384, 8.308], [3.448, 2.837, 9.053], [7.683, 5.137, 8.715], [7.226, 8.825, 15.006], [4.848, 4.446, 7.436], [6.923, 8.059, 5.959], [3.56, 4.6, 5.183], [10.209, 6.502, 9.49], [5.163, 4.888, 11.96], [0.083, 6.417, 7.947], [0.579, 9.347, 9.725], [8.781, 2.547, 7.908], [7.435, 8.956, 10.747], [3.69, 2.806, 11.684], [3.353, 9.837, 10.304], [0.87, -0.188, 15.862], [0.452, 0.403, 5.781], [10.204, 1.908, 17.553], [10.4, 6.648, 6.337], [6.131, 1.59, 6.461], [10.082, 8.052, 9.923], [1.558, 7.364, 12.553], [1.228, 3.154, 5.386], [0.505, 5.072, 18.598], [7.602, 1.926, 7.021], [0.953, 1.858, 6.347], [0.874, 5.842, 10.382], [5.069, 4.354, 5.83], [8.794, 5.793, 9.707], [4.792, 9.106, 10.182], [6.894, 2.897, 11.571], [2.431, 1.623, 6.956], [10.278, 2.245, 7.401], [3.653, 1.465, 12.63], [7.549, 1.668, 10.717], [3.51, 1.493, 8.149], [5.62, 2.829, 5.51], [5.017, 1.381, 7.615], [8.933, 5.957, 12.924], [6.6, 4.466, 11.337], [8.871, 6.285, 5.851], [3.707, 4.388, 11.384], [10.296, 10.382, 10.643], [7.275, 6.494, 6.192], [7.725, 5.322, 12.055], [1.191, 5.921, 11.967], [2.263, 4.556, 7.447], [8.531, 4.134, 7.776], [6.351, 0.756, 10.122], [10.399, 9.663, 6.713], [6.222, 5.468, 5.437], [3.064, 0.186, 8.958], [8.579, 8.306, 15.703], [7.186, 9.444, 6.773], [0.188, 9.955, 13.296], [3.911, 9.966, 23.606], [5.769, 6.43, 17.946], [8.976, 8.226, 19.49], [9.148, 2.32, 21.604], [7.408, 7.526, 23.56], [7.413, 9.969, 23.609], [5.659, 3.567, 23.188], [5.783, 2.513, 19.416], [7.41, 0.909, 22.084], [8.239, 4.699, 16.682], [7.403, 1.085, 19.924], [3.909, 2.273, 23.556], [0.563, 0.037, 17.887], [3.914, 6.154, 22.083], [9.161, -0.21, 21.795], [0.274, 3.077, 15.148], [3.908, 4.717, 23.614], [2.958, 6.861, 17.774], [2.154, 2.313, 21.603], [0.414, 4.713, 23.618], [9.156, 7.567, 21.603], [5.663, -0.21, 21.791], [4.054, 5.416, 16.007], [6.808, 10.264, 15.761], [9.708, 4.208, 19.039], [2.288, 2.435, 19.537], [7.343, 6.55, 20.03], [0.43, 1.321, 19.901], [5.663, 8.818, 23.181], [5.656, 2.317, 21.6], [7.471, 5.166, 18.52], [7.409, 4.718, 23.618], [9.062, 2.262, 19.348], [5.8, 3.988, 17.902], [0.404, 2.271, 23.559], [9.158, 3.568, 23.193], [5.558, 7.764, 19.482], [5.662, 5.038, 21.799], [2.21, 9.256, 17.91], [7.41, 6.157, 22.088], [9.098, 9.923, 18.13], [0.682, 6.246, 19.738], [2.164, 8.815, 23.181], [0.414, 6.151, 22.086], [7.133, 0.009, 17.807], [3.859, 1.117, 20.022], [2.17, 7.562, 21.596], [7.403, 2.275, 23.561], [3.918, 7.524, 23.554], [9.162, 5.041, 21.806], [2.177, 7.819, 19.413], [3.91, 0.904, 22.081], [0.58, 1.126, 14.445], [0.519, 6.886, 15.023], [7.103, 9.057, 19.34], [0.395, 8.891, 19.518], [0.419, 7.522, 23.553], [5.41, 1.078, 18.003], [2.162, 5.035, 21.796], [9.161, 8.82, 23.186], [5.122, 8.952, 17.589], [7.133, 2.831, 14.904], [0.412, 9.962, 23.612], [8.945, 2.757, 16.044], [3.823, -0.138, 18.406], [3.88, 8.935, 19.869], [2.159, -0.213, 21.792], [0.41, 0.903, 22.086], [2.16, 3.567, 23.189], [0.414, 5.508, 17.062], [5.663, 7.566, 21.596], [4.037, 5.099, 18.236], [8.84, 6.877, 18.066], [9.189, 7.496, 12.596], [7.05, 1.113, 13.894], [10.399, 5.221, 12.712], [9.34, 6.494, 16.081], [9.04, 1.201, 14.738], [6.072, 7.673, 15.147], [7.816, 1.939, 17.626], [3.102, 8.406, 14.979], [2.416, 1.577, 13.676], [7.491, 9.485, 13.543], [3.976, 6.31, 19.961], [6.28, 4.829, 15.302], [1.284, 8.466, 14.183], [1.71, 4.842, 15.247], [5.108, 1.243, 13.331], [4.021, 3.553, 19.611], [2.372, 1.282, 17.939], [7.442, 3.643, 19.811], [8.998, 9.376, 11.913], [4.303, 7.524, 16.22]]}, "run_times": ["melt and quench of 2 cells with the learned potential PET-MAD, 64 runs (166 atoms): 1,982 to 6,646 s each on 4 vCPUs (AMD EPYC, Intel Xeon).", "r²SCAN relaxation, 126 runs (166 atoms): 110 to 870 s each on 16 vCPUs (AMD EPYC, Intel Xeon).", "HSE06 single point, 4 runs (166 atoms): 451 to 991 s each on 16 vCPUs (AMD EPYC, Intel Xeon)."]}